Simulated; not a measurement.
{"formula": "In2GaTe4", "space_group": "I-42m", "property": "plasma frequency and Fermi velocity", "method": {"name": "r²SCAN+rVV10", "program": "The DFT code and BoltzTraP2 26.3.1", "known_error": "In our tests on 28 metals, its plasma frequencies missed the measured ones by 13% in the median and were mostly too high, most of all in the magnets Fe and FeSn, at 1.7 and 2.6 times the measured."}, "notes": ["BoltzTraP2 interpolated the bands from 196 irreducible k-points. The sums over the Fermi surface are at 300 K, without spin–orbit coupling. The plasma frequency is Drude's, unscreened. All electrons are taken to have one mean free path λ, which isn't calculated. Correlations that make electrons heavier are left out."], "structure": {"cell": {"a": 6.957, "c": 10}, "sites": [["In", "4d", 0, 0.5, 0.25], ["Ga", "2a", 0, 0, 0], ["Te", "8i", 0.2481, 0.2481, 0.0997]], "relaxed_in": "r²SCAN+rVV10", "starting_structure": "a calculated one from the Alexandria database"}, "values": {"plasma_frequency_eV": 3.02, "rms_fermi_velocity_1e5_m_per_s": 6.07, "resistivity_times_mean_free_path_1e-16_ohm_m2": 35.1, "lowest_plasma_frequency_eV": 1.89, "highest_plasma_frequency_eV": 3.45, "resistivity_times_mean_free_path_along_best_axis_1e-16_ohm_m2": 28.4, "resistivity_times_mean_free_path_along_worst_axis_1e-16_ohm_m2": 66.7}, "ground_state": {"method": "r²SCAN+rVV10", "program": "dft", "energy_above_hull_meV_per_atom": 100, "magnetic_order": "none"}, "notes_on_the_results": {"notes": ["The plasma frequency is 3.45 eV in the ab plane and 1.89 along c, with a root mean square of 3.02. On their own k-mesh, these sums have 0.33 states per eV and atom at the Fermi level.", "The resistivity times λ is 28.4 × 10⁻¹⁶ Ω m² in the ab plane and 66.7 along c, with a harmonic mean of 35.1."]}, "run_times": {"this_property": ["r²SCAN+rVV10 single point with band energies (7 atoms, 200 k-points, bands at 40 k-points): 29 s on 4 vCPUs (AMD EPYC).", "r²SCAN+rVV10 single point with band energies, 4 runs (7 atoms, 200 k-points): from 12 s (bands at 102 k-points) to 28 s (bands at 320 k-points) on 16 vCPUs (AMD EPYC), summing to 90 s.", "BoltzTraP2, band interpolation and Boltzmann transport, 3 runs (7 atoms, 2 bands): from 3 s (40 irreducible k-points) to 5 s (102 irreducible k-points) on 4 vCPUs (AMD EPYC), summing to 12 s.", "Together these used 27 vCPU-minutes."]}}